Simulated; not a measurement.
{"step": "RuH2* → RuH* + H*", "face": "RuAl(100)", "about": "Part of a network of reactions for the thermal atomic layer deposition of RuAl on itself. The slab was cut from the crystal at rev-vdW-DF2's lattice (a = 2.993 Å), and is 8.8 Å thick, with its lowest 57% of atoms held and Al outermost. In rev-vdW-DF2 it had the lowest surface energy of 8 endings of 5 low-index faces that aren't polar, each in its smallest cell, at chemical potentials midway between those of the film's equilibria with its two neighbouring solids. In rev-vdW-DF2's tests of this slab with Cl, CO and an adatom, a finer k-mesh than the energies' moved an energy of adsorption by up to 0.02 eV (0.9%), a wider cell (where the site was the same) by 0.02 eV (0.9%), and more held layers by 0.02 eV (1.2%), where the percentages are of those energies' mean size.", "method": "Plane-wave PAW DFT in our DFT code. rev-vdW-DF2 made the structures and vibrations, from starts that learned potentials proposed, and r²SCAN+rVV10, optB88-vdW and RPBE are single points on those structures. optB88-vdW is close kin to rev-vdW-DF2, so their agreement shows little, and RPBE has no dispersion, so it binds large fragments too weakly. A star marks what is adsorbed. Each fragment is alone in its cell on a clean face, where a film that grows is crowded and rough. Energies are electronic, with no zero-point energy unless they say so. The slab is Al48Ru36, with its lowest 48 atoms held, in a cell of 1.07 nm² by 25 Å, with a dipole correction. Its k-mesh is 2×2 shifted for structures and 3×3 for energies, which are extrapolated from a Gaussian smearing of 0.2 eV. Each energy had a search for lower electronic states. rev-vdW-DF2's also tested for a magnet, and the other methods have spin only where it found one. Wavenumbers are with the slab held still, so by the reduced mass the stretch of a bond to one of its atoms is too low, by up to about half where that atom is much the lighter. Reactants and products are each at their lowest found, and apart, from runs that aren't among those timed here. Atoms count as bonded within 1.22 times the sum of their covalent radii plus 0.1 Å, and hollows of different stacking aren't told apart.", "search": "The learned potential PET-MAD began 18 scans and 40 guesses with the bonds half made, and refined the lowest, which it also tried at 24 other places. Another learned potential climbed from 32 copies of the lowest tops. DFT tried 2 of the lowest paths, and a lower one may exist. Moves between sites and conformers are taken to be faster than the step. One calculator jumped between all these structures, which is the likely cause of any warning on its trajectory's energy.", "known_errors": ["Against 15 barriers of small molecules on Ru, Rh, Ir and NiAl, derived from measurements (three are those of functionals that match molecular beams, one of them RPBE), the mean absolute error was 0.41 eV (46% of the mean size) in rev-vdW-DF2, 0.50 (55%) in r²SCAN+rVV10, 0.35 (39%) in optB88-vdW and 0.16 (18%) in RPBE. On average rev-vdW-DF2 put the 7 from the gas 0.56 eV (77%) too low, the 5 splittings on the surface 0.29 eV (31%) too low and the 3 recombinations 0.28 eV (22%) too high. In rev-vdW-DF2, 29 differences between them of over 0.2 eV (0.87 on average) were 58% off, and 86% had the right sign. So rev-vdW-DF2 missed our pass mark (0.2 eV and 25%, with differences under 50% off and 85% right in sign). RPBE met it. Trends between faces are barely tested. No measured case had a halogen, a precursor or a large ligand, or was on Mo or a silicide.", "In all 26 whole reactions that were checked against tabulated enthalpies (of metal halides, carbonyls and RuO₄), all four methods put the way from the gaseous precursor to the film too far uphill, by a mean 1.6 to 1.9 eV a molecule (47% to 57% of the mean size). Their spread doesn't show this error, and how it's shared among the steps is unknown.", "A random 162 steps were searched again on PET-MAD alone, about three times as hard and from another seed. In rev-vdW-DF2 its top was over 0.1 eV lower (about 14% of a typical barrier) in 24, and that much higher in 11. Only 10 of the lower ones were converged saddles that lead to the products, and those were at most 0.5 eV lower.", "As a test of the program alone, VASP made r²SCAN+rVV10 single points on the same structures for 1099 steps of smaller fragments without spin. Its barriers differed from our DFT code's by a mean 0.004 eV (0.6% of their mean size), and by at most 0.03."], "outcome": "The top is a saddle that was converged on DFT's forces, with a negative curvature along its mode. DFT relaxations from its two sides gave the structures before and after it. Those could stop at 0.05 eV/Å, so either may be a shelf and no true minimum.", "top_above_the_reactants_eV": {"rev-vdW-DF2": 1.1, "r²SCAN+rVV10": 1.1, "optB88-vdW": 1.17, "RPBE": 1.18, "range": "0.08 eV, 7% of their mean size (0.07 eV without RPBE)"}, "reaction_energy_eV": {"rev-vdW-DF2": 0.81, "r²SCAN+rVV10": 1.01, "optB88-vdW": 0.78, "RPBE": 0.78, "range": "0.23 eV, 27% of their mean size (0.23 eV without RPBE)", "signs": "agree"}, "rates": {"about": "By transition-state theory, at kT/h over the highest in free energy of the top and the two sides, with no tunnelling, diffusion or count of equivalent paths. Where two fragments meet, a constant is per site, and is to be multiplied by both coverages. The adsorbate's atoms vibrate harmonically on a rigid slab, with imaginary modes and those under 50 cm⁻¹ raised to that, which understates the entropy of what is loosely bound.", "°C": [200, 300, 400], "forward": {"rev-vdW-DF2_zero_point_change_to_the_top_eV": -0.11, "rev-vdW-DF2_prefactor_over_the_top_at_300_°C_per_s": "2.5e+13", "log10_rate_constant_per_s": {"rev-vdW-DF2": [2.7, 4.7, 6.1], "r²SCAN+rVV10": [2.7, 4.7, 6.1], "optB88-vdW": [2.0, 4.1, 5.6], "RPBE": [1.9, 4.0, 5.5], "range": [0.8, 0.7, 0.6], "range_without_RPBE": [0.7, 0.6, 0.5]}}, "backward": {"rev-vdW-DF2_zero_point_change_to_the_top_eV": -0.04, "rev-vdW-DF2_prefactor_over_the_top_at_300_°C_per_s": "9.2e+12", "log10_rate_constant_per_s": {"rev-vdW-DF2": [10.3, 10.8, 11.2], "r²SCAN+rVV10": [12.4, 12.5, 12.6], "optB88-vdW": [9.2, 9.9, 10.4], "RPBE": [9.1, 9.8, 10.3], "range": [3.3, 2.7, 2.3], "range_without_RPBE": [3.2, 2.6, 2.2]}}}, "in_rev-vdW-DF2": {"apart": {"RuH2*": "Ru to 4 Al and 1 Ru; H to 1 Al (×2)", "RuH*": "Ru to 4 Al and 1 Ru", "H*": "H to 1 Al"}, "along_the_path": {"before": {"eV_against_the_top_on_the_structures_mesh": -0.12, "parting_Ru1–H2_Å": 1.94, "bonded": "Ru to 4 Al and 1 Ru; H to 1 Ru"}, "top": {"eV_against_the_top_on_the_structures_mesh": 0.0, "parting_Ru1–H2_Å": 2.85, "bonded": "Ru to 4 Al and 1 Ru; H to 1 Ru"}, "after": {"eV_against_the_top_on_the_structures_mesh": 0.0, "parting_Ru1–H2_Å": 3.07, "bonded": "Ru to 4 Al and 1 Ru; H to 1 Ru"}}, "at_the_top": {"bonds_to_the_slab_Å": {"Ru1–Al(s)": [2.45, 2.45, 2.56, 2.56], "Ru1–Ru(s)": [2.93], "H2–Ru(s)": [1.68]}, "own_bonds_Å": {"Ru1–H3": 1.62}, "bader_charge_e": -2.13, "bader_charges_e": {"Ru1": -1.54, "H2": -0.31, "H3": -0.28}, "work_function_eV": {"clean": 3.36, "with_it": 3.63}, "d_band_centre_of_the_bonded_atoms_when_clean_eV": -1.24, "largest_move_of_a_slab_atom_Å": 0.31, "wavenumbers_cm-1": "160i 103 122 174 308 384 439 1627 1851", "structure_Å": "Ru1 0.00 0.00 1.50; H2 -2.29 1.52 0.72; H3 1.29 -0.84 2.01; Ru(s) 0.16 -0.11 -1.42; Al(s) -1.86 -0.74 0.09; Al(s) -0.03 2.00 0.09; Al(s) 2.12 0.27 0.11; Al(s) 0.56 -2.07 0.10; Ru(s) -2.24 1.49 -0.96"}}, "run_times": ["a search for a fragment's poses with the learned potential PET-MAD (87 atoms): 131 s on 16 vCPUs (AMD EPYC).", "a search for a step's saddles with the learned potential PET-MAD (87 atoms): 602 s on 16 vCPUs (AMD EPYC).", "rev-vdW-DF2 search for a saddle and its ends in our DFT code, with the learned potential PET-MAD choosing the steps (87 atoms): 1,737 s on 16 vCPUs (AMD EPYC).", "rev-vdW-DF2 relaxation of a slab in our DFT code (84 atoms): 28 s on 16 vCPUs (AMD EPYC).", "rev-vdW-DF2 single point on a slab in our DFT code, with a search for lower electronic states, 3 runs (84 to 87 atoms): 19 to 282 s each on 16 vCPUs (AMD EPYC, Intel Xeon).", "r²SCAN+rVV10 single point on a slab in our DFT code, with a search for lower electronic states, 2 runs (84 to 87 atoms): 89 to 155 s each on 16 vCPUs (AMD EPYC).", "optB88-vdW single point on a slab in our DFT code, with a search for lower electronic states, 2 runs (84 to 87 atoms): 42 to 44 s each on 16 vCPUs (AMD EPYC).", "RPBE single point on a slab in our DFT code, with a search for lower electronic states, 2 runs (84 to 87 atoms): 21 to 27 s each on 16 vCPUs (AMD EPYC).", "searches for saddles and their ends with a learned potential, and not DFT (87 atoms): 20 s on one shared H100.", "rev-vdW-DF2 force constants of an adsorbate by finite differences in our DFT code (87 atoms): 160 s on 16 vCPUs (AMD EPYC)."]}